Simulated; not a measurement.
{"formula": "Na3U4O12", "space_group": "R-3", "property": "effective masses", "method": {"name": "r²SCAN+U without spin–orbit coupling or phonons, as the bare bands' conductivity masses, averaged over each edge's carriers at 300 K", "program": "The DFT code and BoltzTraP2 26.3.1"}, "notes": ["A carrier's mass is the harmonic mean over directions.", "The distance to the next band is the least at one k-point, among the states within 0.1 eV of the edge.", "The masses are averaged over magnetic domains.", "The moments are held in their order, which a real crystal may have lost at 300 K. Another order, even of nearly the same energy, can halve or double a heavy mass.", "Values are capped at 50 mₑ. A heavier mass is only rough, and the interpolation's noise can make it far too light.", "These masses can depend strongly on the U, and with the same U two codes differed by a quarter in one of our tests. Real carriers in such a crystal may hop as small polarons, which are left out.", "In reality an actinide's 5f bands are much changed by spin–orbit coupling and by correlation, which are left out, so the figures for any edge that is made of them are only a rough guide.", "The remaining notes are on the crystal's structure and ground state.", "The ground state's moments on uranium are the spins alone, without the orbital moments that spin–orbit coupling brings. The real moments on uranium, and their order, may be quite different, or they may vanish.", "In our tests on UO₂, CeO₂ and CeF₃, the gap in r²SCAN+U was about 1 to 3 eV too narrow (against the measured gaps in Chen and Kaltsoyannis, J. Phys. Chem. C 126, 11426, 2022; Lukens et al., Chemical Science, 2023; and Itoh et al., Journal of Luminescence, 2009).", "With spin–orbit coupling a gap in r²SCAN+U is usually too narrow, so it needn't be nearer the real one than the gap without.", "r²SCAN+U can choose the wrong magnetic order, or give one to a crystal that really has none.", "With a U, an order of the f orbitals can distort a crystal far more than it really does."], "caution": "Some of these results are doubtful; see the notes after them.", "values": {"electron_mass_mₑ": "over 50", "electron_masses_by_direction_mₑ": {"in the ab plane": "over 50", "along c": "over 50"}, "electron_density_of_states_mass_mₑ": 30, "effective_density_of_conduction_states_at_300_K_per_cm3": 4.2e+21, "distance_to_the_next_conduction_band_of_its_spin_eV": 0.03, "hole_mass_mₑ": "over 50", "hole_masses_by_direction_mₑ": {"in the ab plane": "over 50", "along c": "over 50"}, "hole_density_of_states_mass_mₑ": 49, "effective_density_of_valence_states_at_300_K_per_cm3": 8.6e+21, "distance_to_the_next_valence_band_of_its_spin_eV": 0.0}, "structure": {"cell": {"a": 11.681, "c": 7.191}, "sites": [["Na", "9d", 0.5, 0, 0.5], ["U", "3a", 0, 0, 0], ["U", "9e", 0.5, 0, 0], ["O", "18f", 0.0306, 0.2682, 0.5598], ["O", "18f", 0.0354, 0.1629, 0.1604]], "relaxed_in": "r²SCAN+U (U = 1 eV on uranium)", "starting_structure": "a calculated one from the Alexandria database"}, "ground_state": {"method": "r²SCAN+U", "program": "dft", "energy_above_hull_meV_per_atom": 11, "magnetic_order": "antiferromagnetic"}, "notes_on_the_results": {"notes": ["Electrons: 11000 mₑ in the ab plane and 9800 along c, with a harmonic mean of 10000. Their density-of-states mass, with all bands and valleys, is 30.1 mₑ. At the edge's own wavevector, the next band of its spin lies 0.03 eV higher. Among the states within 0.1 eV of the edge, that vertical distance is no smaller.", "Holes: 1300 mₑ in the ab plane and 3100 along c, with a harmonic mean of 1700. Their density-of-states mass, with all bands and valleys, is 48.9 mₑ. At the edge's own wavevector, the next band of its spin lies 0.01 eV lower. Among the states within 0.1 eV of the edge, that vertical distance falls to zero.", "The gap of these bands, 1.47 eV, is well under HSE06's, 2.91, so their edges may be other states than the real ones, or have other shapes.", "The magnetic cell is twice as large as the crystal's primitive cell. That folds the bands, so the next band can be the same one, brought from another wavevector.", "A check of the slopes at some points suggests that the interpolation makes the holes about 13% too heavy.", "The remaining notes are on the crystal's structure and ground state.", "The crystal's relaxation began in space group Im-3 with 19 atoms in the primitive cell, and didn't keep that symmetry.", "The ground state's band edges weren't searched for again with spin–orbit coupling, so its gap with that may be too wide."], "on_the_method": {"known_error": "We have no test on magnets or on bands as narrow as its electrons' and holes', whose masses depend strongly on the functional and the U, and whose real carriers often hop as small polarons."}}, "run_times": {"this_property": ["r²SCAN+U single point with band energies, 4 runs (38 atoms, 90 k-points, spin-polarised): from 2.6 min (bands at 50 k-points) to 10 min (bands at 32 k-points) on 16 vCPUs, summing to 22 min.", "BoltzTraP2, band interpolation and Boltzmann transport (38 atoms, 16 bands, 50 irreducible k-points): 4 s on 4 vCPUs (AMD EPYC).", "Together these used 5.8 vCPU-hours."]}}